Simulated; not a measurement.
{"formula": "TiRu", "space_group": "Pm-3m", "property": "relaxed structure and ground state", "method": {"name": "vdW-DF2", "program": "VASP 6.6.1", "in_general": "The crystal is relaxed with density functional theory in VASP, a plane-wave PAW code, using vdW-DF2, a nonlocal van der Waals functional, with spin. DFT starts from a learned potential's guess (PET-MAD or PET-OMat) where that lies near the starting structure, and from the starting structure too where the guess goes far. A few collinear magnetic orders are tried wherever a moment survives, and the relaxation keeps the starting symmetry unless such an order lowers it. All this is at 0 K, for perfectly ordered crystals, without zero-point energy, spin–orbit coupling or a Hubbard U. VASP gives the energies, forces and stresses, and our own optimiser moves the atoms and the cell, with the stress corrected for the finite cutoff."}, "values": {"volume_Å3_per_atom": 15.5, "density_g_per_cm3": 7.98, "formation_energy_eV_per_atom": -0.764, "band_gap_eV": 0.0, "magnetic_order": "none"}, "structure": {"cell": {"a": 3.142}, "sites": [["Ti", "1a", 0, 0, 0], ["Ru", "1b", 0.5, 0.5, 0.5]], "relaxed_in": "vdW-DF2", "starting_structure": "a measured one from the Crystallography Open Database", "before_relaxation": {"space_group": "Pm-3m", "cell": {"a": 3.07}, "sites": [["Ti", "1a", 0, 0, 0], ["Ru", "1b", 0.5, 0.5, 0.5]]}}, "measured": ["Measured at an unlisted temperature: a = 3.070 Å (Russian Metallurgy, page 155, 1973; COD 1537946). The relaxed volume is 7.2% larger."], "notes_on_the_results": {"notes": ["Relaxed TiRu: space group Pm-3m, 2 atoms in the primitive cell, 15.50 Å³ per atom, 7.98 g/cm³", "Neighbours: Ti has 8 Ru at 2.72 Å and 6 Ti at 3.14 Å. Ru has 8 Ti at 2.72 Å and 6 Ru at 3.14 Å.", "Formation energy: −0.764 eV per atom, from hcp Ti (space group P6_3/mmc) and hcp Ru (space group P6_3/mmc).", "Magnetism: no moments. No lower state came from starting with parallel spins.", "Band gap (vdW-DF2): none, so it is a metal. Its electrons could fill whole bands, but these overlap the next by at least 1.37 eV. The density of states at the Fermi level, averaged over about 0.1 eV, is 0.29 per eV per atom."]}, "run_times": {"this_calculation": ["VASP, vdW-DF2 single point, 3 runs (2 atoms, light settings): from 11 s (1,372 k-points) to 26 s (1,372 k-points, spin-polarised) on 16 vCPUs (AMD EPYC), summing to 60 s.", "The learned potential PET-OMat, finite-difference Hessian to precondition DFT's relaxation, 2 runs (2 atoms): 11 to 12 s each on 4 vCPUs (AMD EPYC).", "VASP, vdW-DF2 relaxation, 2 runs (2 atoms, 3 steps): 54 s (1,458 k-points) and 60 s (3,456 k-points) on 16 vCPUs.", "VASP, vdW-DF2 single point with band energies (2 atoms, 1,372 k-points, bands at 140 k-points): 24 s on 16 vCPUs (AMD EPYC).", "Together these used 54 vCPU-minutes."]}}